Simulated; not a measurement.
{"formula": "EuYPd2", "space_group": "Amm2", "property": "magnetic ground state among collinear orders", "method": {"name": "r²SCAN", "program": "dft", "known_error": "On compounds whose moments are Eu's in our tests, it told rightly whether a magnet has a net moment or is an antiferromagnet in 40 of 65, gave a net moment to 25 of the 51 antiferromagnets, and gave moments to all 6 that have no magnetic order. Its competing phases and elements may have used any of our builds. Put on one zero, their energies agreed within 0.13 meV per atom in nine of ten, but about one magnetic run in fifty ended in another state."}, "notes": ["The moments are spins alone, and a site's is that within a sphere whose radius is about 0.4 of its atom's shortest bond.", "r²SCAN puts Eu's filled 4f levels too high, which narrows the gap of a compound of divalent Eu or closes it, and its volume can be 5% too small. It also binds trivalent Eu too weakly, by about 0.6 eV for each Eu atom beyond its usual error, in our test against measurement.", "r²SCAN can choose the wrong magnetic order in a metal."], "caution": "Some of these results are doubtful; see the notes after them.", "structure": {"cell": {"a": 4.441, "b": 3.876, "c": 10.91}, "sites": [["Eu", "2a", 0, 0, 0], ["Y", "2b", 0.5, 0, 0.276], ["Pd", "2a", 0, 0, 0.7254], ["Pd", "2b", 0.5, 0, 0.5607]], "relaxed_in": "r²SCAN", "starting_structure": "a calculated one from the Open Quantum Materials Database"}, "values": {"magnetic_order": "antiferromagnetic", "kind_of_order_is_decided_in_this_method": false, "net_moment_μB_per_formula_unit": 0.0, "site_moments_μB": {"Eu": [6.72, -6.72]}, "list_of_orders": [{"order": "the ground state's order (spins opposed in none of the Eu–Eu pairs at 3.88 Å, all at 4.44 Å and all at 5.79 Å)", "energy_meV_per_magnetic_atom": -0.5}, {"order": "parallel spins", "energy_meV_per_magnetic_atom": 0}, {"order": "spins opposed in none of the Eu–Eu pairs at 3.88 Å, none at 4.44 Å and all at 5.79 Å", "energy_meV_per_magnetic_atom": 2.2}, {"order": "spins opposed in none of the Eu–Eu pairs at 3.88 Å, all at 4.44 Å and none at 5.79 Å", "energy_meV_per_magnetic_atom": 2.8}, {"order": "spins opposed in all of the Eu–Eu pairs at 3.88 Å, none at 4.44 Å and half at 5.79 Å", "energy_meV_per_magnetic_atom": 3.4}]}, "ground_state": {"method": "r²SCAN", "program": "dft", "energy_above_hull_meV_per_atom": 26}, "notes_on_the_results": {"notes": ["By their coarse meshes of k-points, the list's energies can be several meV off.", "Another structure of this formula, one from Alexandria in space group P4/mmm, lies 8 meV per atom below the crystal.", "The magnetic order is undecided, since the lowest states are too close to rank with confidence. One of them has a net moment of 7.1 μB per formula unit, and the values are for another. Spins are parallel out to 3.88 Å, and opposed in all of the Eu–Eu pairs at 4.44 Å and in all at 5.79 Å. The spins form alternating (102) layers, 3.4 Å apart.", "This is the lowest state found from six collinear starts. The list's distances and energies, per Eu, are from rougher runs with fewer k-points, on the structure relaxed from parallel spins. With the full k-points, and relaxed only where that promised a gain, this state lies 0.7 meV per Eu below parallel spins. Relaxing this order promised next to no gain, so its structure is the one to which the parallel start relaxed. The list leaves out further states, from +6.0 up."]}}